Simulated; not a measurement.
{"formula": "Ir2ZnSi", "space_group": "P4/mmm", "property": "plasma frequency and Fermi velocity", "method": {"name": "r²SCAN", "program": "The DFT code and BoltzTraP2 26.3.1", "known_error": "In our tests on 28 metals, its plasma frequencies missed the measured ones by 13% in the median and were mostly too high, most of all in the magnets Fe and FeSn, at 1.7 and 2.6 times the measured."}, "notes": ["BoltzTraP2 interpolated the bands from 324 irreducible k-points. The sums over the Fermi surface are at 300 K, without spin–orbit coupling. The plasma frequency is Drude's, unscreened. All electrons are taken to have one mean free path λ, which isn't calculated. Correlations that make electrons heavier are left out."], "caution": "The crystal's structure or ground state is in some doubt; see the notes after the results.", "structure": {"cell": {"a": 2.863, "c": 6.51}, "sites": [["Ir", "2g", 0, 0, 0.2788], ["Zn", "1c", 0.5, 0.5, 0], ["Si", "1d", 0.5, 0.5, 0.5]], "relaxed_in": "r²SCAN", "starting_structure": "a calculated one from the Alexandria database"}, "values": {"plasma_frequency_eV": 6.15, "rms_fermi_velocity_1e5_m_per_s": 7.58, "resistivity_times_mean_free_path_1e-16_ohm_m2": 11.6, "lowest_plasma_frequency_eV": 5.94, "highest_plasma_frequency_eV": 6.55, "resistivity_times_mean_free_path_along_best_axis_1e-16_ohm_m2": 8.29, "resistivity_times_mean_free_path_along_worst_axis_1e-16_ohm_m2": 14.5}, "ground_state": {"method": "r²SCAN", "program": "dft", "energy_above_hull_meV_per_atom": 45, "magnetic_order": "none"}, "notes_on_the_results": {"notes": ["The plasma frequency is 5.94 eV in the ab plane and 6.55 along c, with a root mean square of 6.15. On their own k-mesh, these sums have 0.34 states per eV and atom at the Fermi level.", "The resistivity times λ is 14.5 × 10⁻¹⁶ Ω m² in the ab plane and 8.29 along c, with a harmonic mean of 11.6.", "The remaining notes are on the crystal's structure and ground state.", "Learned potentials relaxed some other structures of this formula and put them higher, and DFT didn't calculate them, so one may still be lower."]}, "run_times": {"this_property": ["r²SCAN single point with band energies, 3 runs (4 atoms, 784 k-points): from 10 s (bands at 135 k-points) to 11 s (bands at 324 k-points) on 4 vCPUs (AMD EPYC), summing to 31 s.", "BoltzTraP2, band interpolation and Boltzmann transport, 2 runs (4 atoms, 5 bands): 9 s (135 irreducible k-points) and 10 s (324 irreducible k-points) on 4 vCPUs (AMD EPYC).", "Together these used 3.3 vCPU-minutes."]}}